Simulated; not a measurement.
{"material": "amorphous Zr₅₀N₄₀W₁₀", "nominal_atomic_percent": {"N": 40.0, "W": 10.0, "Zr": 50.0}, "how_its_cells_were_made": "The learned potential PET-MAD-S 1.6 cooled 6 melts of about 100 atoms (starting temperature 3900 to 4400 K) at 91 to 290 K/ps, with its pressure corrected to DFT's, to 45% of their starting temperature, and then to 300 K in a few ps. VASP, in r²SCAN at one k-point, without spin, then relaxed each glass's atoms and volume at 0 K. Springs keep nitrogen atoms from pairing while a cell is hot, so a real melt might lose that nitrogen as gas. So fast a quench leaves more disorder than a real glass has, and the composition may really crystallise or unmix.", "cell": "Number 1 of 6. One cell's values scatter about the glass's.", "atoms_in_the_cell": {"N": 40, "W": 10, "Zr": 50}, "structure": {"method": "A learned potential's quench, relaxed in r²SCAN by VASP.", "cubic_cell_side_angstrom": 11.447, "positions_angstrom": {"N": [[1.12, 5.66, 4.84], [2.69, 9.66, 5.08], [6.85, 3.7, 4.86], [9.29, 7.4, 2.52], [10.92, 0.11, 3.1], [6.04, 7.52, 3.04], [10.35, 5.94, 11.41], [4.78, 9.79, 11.18], [4.94, 4.32, 10.11], [2.7, 6.88, 1.28], [10.84, 10.83, 0.32], [1.23, 7.42, 10.22], [0.92, 0.77, 5.55], [7.82, 3.89, 1.77], [7.17, 11.32, 9.31], [1.68, 11.2, 8.44], [8.08, 0.66, 0.22], [9.82, 10.44, 5.94], [3.73, 6.63, 5.16], [10.51, 2.44, 10.89], [4.61, 4.97, 2.65], [4.21, 2.78, 7.7], [7.42, 0.84, 5.97], [9.36, 2.42, 4.22], [5.17, 6.83, 0.35], [9.56, 6.45, 5.22], [3.65, 8.95, 8.86], [9.77, 3.06, 7.81], [2.07, 1.24, 11.12], [7.45, 8.34, 10.49], [1.86, 4.31, 10.48], [0.6, 9.4, 6.67], [5.94, 10.25, 7.19], [1.85, 4.41, 1.95], [9.87, 0.07, 8.83], [2.84, 2.61, 4.96], [1.37, 3.94, 7.41], [7.65, 3.91, 10.0], [4.23, 0.55, 6.16], [0.36, 6.92, 7.49]], "W": [[3.8, 1.53, 0.81], [5.26, 0.52, 2.61], [1.84, 8.54, 2.03], [3.79, 10.17, 1.51], [6.56, 8.4, 6.56], [8.18, 7.79, 8.53], [8.75, 4.65, 8.53], [7.58, 11.03, 2.07], [0.51, 9.08, 11.35], [8.05, 6.15, 6.57]], "Zr": [[3.78, 5.07, 0.49], [8.2, 10.7, 7.42], [10.1, 9.62, 2.1], [3.4, 2.86, 9.78], [11.32, 11.33, 7.2], [8.29, 2.75, 6.3], [9.9, 1.1, 1.25], [5.69, 0.9, 7.95], [1.41, 8.9, 8.57], [11.05, 6.97, 3.7], [1.28, 0.03, 1.58], [1.79, 7.66, 5.84], [10.58, 6.63, 9.3], [8.55, 1.73, 9.59], [0.15, 1.98, 4.01], [0.9, 6.01, 0.44], [1.9, 5.78, 8.79], [4.36, 8.53, 4.08], [6.45, 6.17, 10.31], [2.79, 4.58, 5.95], [3.44, 3.2, 2.96], [10.15, 8.29, 6.45], [0.01, 3.48, 9.08], [8.97, 7.41, 0.45], [2.39, 1.68, 7.04], [8.76, 4.74, 3.92], [11.14, 5.17, 6.42], [5.6, 5.58, 4.66], [2.62, 6.0, 3.24], [9.21, 4.23, 0.09], [4.32, 7.1, 7.51], [8.86, 10.23, 10.46], [6.02, 0.24, 11.15], [7.28, 2.39, 3.15], [0.26, 0.54, 10.08], [3.14, 10.98, 10.1], [6.23, 3.18, 0.03], [0.5, 10.12, 4.56], [5.85, 9.4, 9.27], [3.47, 7.95, 10.92], [7.81, 8.03, 3.98], [6.07, 10.96, 5.04], [9.08, 0.19, 4.39], [3.74, 10.07, 6.96], [5.11, 2.46, 5.46], [5.79, 4.06, 8.18], [3.0, 0.28, 4.37], [6.15, 8.65, 1.11], [6.45, 5.66, 1.87], [1.11, 2.96, 0.66]]}}, "density": {"method": "The volume that VASP's r²SCAN gave after the learned potential's quench.", "known_error": "Against 31 measured amorphous metals it was 3% high on average, and its root-mean-square error in a change was 9%.", "g_per_cm3": 7.71}, "resistivity": {"method": "Calculated by the Kubo–Greenwood formula, in r²SCAN without spin, by our plane-wave PAW DFT code, at 500 eV on a shifted 3×3×3 mesh. The formula's delta function is broadened to a half-width of 0.1 eV at 1/e of its height. The conductivity is averaged over the axes. The structure is VASP's relaxed one, with no thermal motion, so the temperature enters only by the Fermi function. Spin–orbit coupling, localisation beyond the cell, and a real sample's impurities, voids and surfaces are left out.", "known_error": "It narrowly missed our bar on 93 measured amorphous metals with under 40% of Mn, Fe and Co. It was about 10% low on average, and the root-mean-square error of the logarithm was 26% (32% among films), against 53% for one constant. By a split made afterwards, the 71 that are based on transition metals give 21% against 28%, with 83% of clearly different pairs in the right order, where our bar is 85%. All ten that measure over 300 µΩ cm came out at 0.4 to 0.7 of that. Only one of the 93 held nitrogen, and none was a boride or phosphide of an early transition metal.", "cautions": ["Some of these results are doubtful; see the notes after them."], "at_300_k_microohm_cm": 321.0, "at_other_broadenings_microohm_cm": {"0.05 eV": 405.0, "0.2 eV": 288.0, "0.4 eV": 263.0}, "notes_on_the_results": {"cautions": ["In this cell, Bragg reflections are stronger than in most of our glasses, and such partial order can lower the resistivity.", "In this cell, the program found no broadening at which the conductivity is level at 300 K.", "Halving or doubling the broadening changes it by over a fifth, so it isn't converged.", "The ten checked alloys that were calculated at over 200 µΩ cm came out at 0.5 to 1.4 of their measured values, and mostly too low."]}}, "density_of_states": {"method": "Our sums over the same levels, in r²SCAN without spin, by our plane-wave PAW DFT code, each broadened by exp(−x²/s²) with s = 0.15 eV, and counting both spins.", "known_error": "It wasn't checked against measurements. A measured Sommerfeld coefficient is larger than the bare one, by the electrons' coupling to vibrations and spins.", "at_the_fermi_level_per_ev_and_atom": 0.41}, "run_times": ["r²SCAN ground state and Kubo–Greenwood sums in our DFT code (100 atoms): 154 s on 16 vCPUs (AMD EPYC)."]}